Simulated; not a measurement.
{"formula": "Sn3GeO8", "space_group": "Immm", "property": "point defect", "of": {"defect": "Ge on Sn's site", "site": ["Sn", "4f", 0.2494, 0.5, 0]}, "method": {"name": "DD-RSH-CAM supercell at one k-point, with the atoms relaxed from where r²SCAN left them after a search in PBEsol, and corrected for its size, with r²SCAN's changes of energy in a larger supercell of 252 atoms", "program": "VASP 6.6.1, with our DFT code for the band gap and the permittivities, and pydefect 0.10.1 for the correction", "known_error": "This sort of defect wasn't checked systematically, but donors' levels deeper than 0.1 eV were 0.4 eV from measured ones on average, and anion vacancies' 0.2 eV; those tests had no larger supercell and no relaxation in the hybrid."}, "notes": ["The remaining notes are on the crystal's structure and ground state.", "The gap of an oxide of Zn, Cd, In or tetravalent Sn in r²SCAN is often half the real one."], "caution": "Some of these results are doubtful; see the notes after them.", "values": {"host_band_gap_eV": 4.2, "stable_charges": [2, 1, 0], "transition_levels": [{"charges": "+2/+1", "above_valence_band_eV": 1.24, "below_conduction_band_eV": 2.97}, {"charges": "+1/0", "above_valence_band_eV": 1.66, "below_conduction_band_eV": 2.55}], "capture_of_a_carrier": {"charge_before": 1, "captures": "electron", "zero_phonon_line_eV": 2.55, "relaxation_energy_eV": 1.53, "mean_phonon_energy_meV": 54, "huang_rhys_factor": 28.5, "classical_barrier_to_nonradiative_capture_eV": 0.17, "emission_peak_if_radiative_eV": 1.02, "emission_width_at_300_K_eV": 0.77}}, "structure": {"cell": {"a": 6.239, "b": 6.609, "c": 6.627}, "sites": [["Sn", "2a", 0, 0, 0], ["Sn", "4f", 0.2494, 0.5, 0], ["Ge", "2b", 0, 0.5, 0.5], ["O", "4g", 0, 0.3028, 0], ["O", "4h", 0, 0.2028, 0.5], ["O", "8m", 0.2675, 0, 0.1874]], "relaxed_in": "r²SCAN", "starting_structure": "an ordered model of a disordered alloy, made by putting other elements into a structure from the Materials Project or the Crystallography Open Database and relaxing it with the learned potential PET-OMat"}, "ground_state": {"method": "r²SCAN", "program": "our DFT code", "energy_above_hull_meV_per_atom": 35, "magnetic_order": "none"}, "notes_on_the_results": {"notes": ["Charges from +2 to −2 were calculated, in a supercell of 96 atoms whose images lie 11.2 Å apart. There, at one mean-value k-point, away from Γ, VASP relaxed 41 defect structures with PBEsol, and then, with r²SCAN, the best at each charge that the defect held. A relaxation stops, often at its first step in the second functional, once it is predicted to gain under 4 meV more in the first or 8 meV in the second, and that gain is counted. One that runs out of steps may have up to 50 meV left. The size correction (after Kumagai and Oba) uses a static permittivity of 10.2 to 13.8 by axis. Each of two sites of Sn had its own search through the charges. The numbers here are for the site Sn2, on which the defect costs least in r²SCAN, to within 0.1 eV, in mid-gap.", "VASP then relaxed the perfect cell and three of the defect's structures in DD-RSH-CAM, on the same lattice. The perfect cell's atoms moved by up to 0.01 Å, which gained 0.06 eV, and the defect's structures were given the same moves beforehand. The valence-band top is the perfect cell's highest level, moved by r²SCAN's step from its k-point to the true top. The gap of 4.20 eV is DD-RSH-CAM's by our DFT code on r²SCAN's structure, plus the 0.04 eV by which relaxing widened it at the cell's k-point. These values leave out spin–orbit coupling, which hardly changes the ground state's gap. DD-RSH-CAM's share of exact exchange falls from 100% at short range to 24% at long range, which is the inverse of the crystal's electronic permittivity, and is half way between at 0.3 Å.", "With r²SCAN, VASP also relaxed the states that are stable or nearly so in a larger supercell, of 252 atoms whose images lie 14.6 Å apart, and corrected them likewise. That changed their energies by −0.04 eV at +2, −0.01 eV at +1 and −0.03 eV at 0. DD-RSH-CAM wasn't run in that cell, and its energies at those charges are given the same changes.", "As the Fermi level rises through the gap, the defect's charge goes from +2 to +1, then 0. (+2/+1) lies 1.24 eV above the valence-band top and 2.97 eV below the conduction-band bottom. (+1/0) lies 1.66 eV above the valence-band top and 2.55 eV below the conduction-band bottom. No negative state was found to be stable in the gap.", "Counting from the valence-band top, the study from r²SCAN's energies, in HSE06's gap of 2.9 eV, has (+1/0) at 0.52 eV. That puts (+1/0) 2.36 eV below HSE06's conduction-band bottom. That study's energy at a charge of +1 isn't plain r²SCAN's, whose self-interaction tends to spread a carrier. The trapped hole's energy is taken from its orbital, as calculated in the same structure without that carrier.", "At a charge of 0, it has 6 O at 1.88 to 1.98 Å, where Sn had 6 O at 2.03 to 2.08 Å. At a charge of +1, with one unpaired electron and 87% of the atoms' spin on one O, it has 6 O at 1.83 to 2.18 Å, where Sn had 6 O at 2.03 to 2.08 Å. At a charge of +2, it has 6 O at 1.79 to 2.07 Å, where Sn had 6 O at 2.03 to 2.08 Å, and lies 0.3 Å off the site, and one O atom has moved 1.2 Å off its site.", "The defect's own relaxation in DD-RSH-CAM gained 0.16 eV at +2, 0.08 eV at +1 and 0.01 eV at 0. With self-interaction taken out, the study in r²SCAN traps a hole 0.52 eV from the valence-band top, at a charge of +1. Methods can differ by half an eV or more on such a carrier, even on one structure.", "At a charge of +1 the defect can capture an electron from the conduction-band bottom, which frees 2.55 eV. The atoms then move, by 3.1 amu^½ Å in mass-weighted distance, and give 1.53 eV to phonons, so the emission peaks at 1.02 eV. Of that relaxation, 0.31 eV is the correction for the cell's size, mostly for the ions' polarisation beyond it. The motion and its forces are only those within the cell. By the forces that set off that motion, the phonons' mean energy is 54 meV, and so the Huang–Rhys factor is 29. That makes the band 0.67 eV wide at half its height in the cold, and 0.77 eV at 300 K. The two states' parabolas cross 0.17 eV up, which is the classical barrier to capture without light. Any error in DD-RSH-CAM's gap passes into these energies. Stiff modes rule the phonons' mean energy, so the Huang–Rhys factor is a lower bound. This hybrid's light wasn't checked against measurement.", "The levels on the other site are only for information, and are from r²SCAN's energies in the first supercell, counted from HSE06's valence-band top. On Sn1 it costs as much in mid-gap, and has (+1/0) at 0.39 eV.", "An electron that might trap itself beside it wasn't sought. This Ge has no valence electron left to give once the defect's charge is 0, so at +2 the further holes are on the host's atoms, some of which may have formed a new bond. Only the nearest neighbours are listed, so longer bonds may be left out. An element's sites are numbered in the order in which the structure lists them.", "In the study in r²SCAN, the last hole at a charge of +2 is bound hardly more deeply, if at all, than one that traps itself in the perfect crystal, which gains 0.24 eV with its self-interaction avoided. So it may belong or pass to the host, and that charge may not be stable. In our tests on nine oxides of Zn, Cd or main-group metals, DD-RSH-CAM's gap was always wider than the measured one, by 0.7 eV on average. So this gap may be too wide, and levels may lie nearer one edge or both than is given."]}, "run_times": {"this_property": ["Our DFT code, r²SCAN DFPT permittivity and Born charges with their ground state (12 atoms, 108 k-points, further k-points of its own for the field's response): 31 s on 16 vCPUs (AMD EPYC).", "Our DFT code, RPA@r²SCAN dielectric matrix at one q-point with its ground state (12 atoms, 4 k-points, 1,226 empty bands, 150 eV screening cutoff): 13 s on 16 vCPUs (AMD EPYC).", "Our DFT code, DD-RSH-CAM single point (12 atoms, 4×4×4 k-mesh): 23 s on 16 vCPUs (AMD EPYC).", "Our DFT code, r²SCAN single point (12 atoms, 4×4×4 k-mesh): 4 s on 4 vCPUs (AMD EPYC).", "Our DFT code, HSE06 single point (12 atoms, 4×4×4 k-mesh): 16 s on 16 vCPUs (AMD EPYC).", "Our DFT code, r²SCAN single point with band energies (12 atoms, 5×5×5 k-mesh, bands at 4 k-points): 7 s on 4 vCPUs (AMD EPYC).", "Our DFT code, r²SCAN DFPT Γ-point phonons, permittivity and Born charges with their ground state (12 atoms, 108 k-points, further k-points of its own for the field's response): 29 s on 16 vCPUs (AMD EPYC).", "pydefect, finite-size charge corrections, 55 runs: 1 to 5 s each on 4 vCPUs, summing to 2.0 min.", "Its runs, timed or not, include those on the perfect crystal, and the semilocal search for the defect's structures."]}}